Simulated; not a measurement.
{"formula": "MnPt9Sn2", "space_group": "P4/mmm", "property": "magnetic ground state among collinear orders", "method": {"name": "r²SCAN", "program": "dft", "known_error": "On metals of V to Ni other than oxides and halides in our tests, it told rightly whether a magnet has a net moment or is an antiferromagnet in 82 of 96, made strong magnets' net moments 14% too large on average, and gave moments to 13 of 22 that have no magnetic order. Its competing phases and elements may have used any of our builds. Put on one zero, their energies agreed within 0.13 meV per atom in nine of ten, but about one magnetic run in fifty ended in another state."}, "notes": ["The moments are spins alone, and a site's is that within a sphere whose radius is about 0.4 of its atom's shortest bond.", "A label such as Pt1 counts that element's sites, in the structure's order.", "The values with spin–orbit coupling rest on a further run, with no atom moved and the spins started along c. All the others leave it out.", "The polarisation is averaged over about 0.1 eV.", "Moments that are too large can reverse the polarisation's sign, as they do in iron.", "In our tests r²SCAN made most magnetic metals' net moments too large, a few by over half. A weak moment can be several times too large, and even a large one may not be real."], "caution": "Some of these results are doubtful; see the notes after them.", "structure": {"cell": {"a": 3.984, "c": 11.998}, "sites": [["Mn", "1a", 0, 0, 0], ["Pt", "1c", 0.5, 0.5, 0], ["Pt", "2e", 0, 0.5, 0.5], ["Pt", "2h", 0.5, 0.5, 0.3317], ["Pt", "4i", 0, 0.5, 0.1598], ["Sn", "2g", 0, 0, 0.3273]], "relaxed_in": "r²SCAN", "starting_structure": "a calculated one from the Alexandria database"}, "values": {"magnetic_order": "ferromagnetic", "kind_of_order_is_decided_in_this_method": true, "net_moment_μB_per_formula_unit": 5.16, "magnetisation_T": 0.32, "site_moments_μB": {"Mn": 4.16, "Pt1": 0.21, "Pt2": 0.04, "Pt3": 0.07, "Pt4": 0.16}, "spin_polarisation_at_fermi_level_percent": 7, "with_spin_orbit": {"sizes_of_spin_moments_μB": {"Mn": 4.16, "Pt": {"from": 0.04, "to": 0.17}}, "net_spin_moment_μB_per_formula_unit": 5.0}, "without_it_on_the_same_k_points": {"sizes_of_spin_moments_μB": {"Mn": 4.17, "Pt": {"from": 0.05, "to": 0.19}}, "net_spin_moment_μB_per_formula_unit": 5.18}, "list_of_orders": [{"order": "parallel spins", "energy_meV_per_magnetic_atom": 0}, {"order": "spins opposed in none of the Mn–Mn pairs at 3.99 Å and all at 11.98 Å", "energy_meV_per_magnetic_atom": 5.4}, {"order": "spins opposed in half of the Mn–Mn pairs at 3.99 Å and none at 11.98 Å", "energy_meV_per_magnetic_atom": 7.9}, {"order": "spins opposed in half of the Mn–Mn pairs at 3.99 Å and all at 11.98 Å", "energy_meV_per_magnetic_atom": 9.3}, {"order": "spins opposed in all of the Mn–Mn pairs at 3.99 Å and all at 11.98 Å", "energy_meV_per_magnetic_atom": 54}]}, "ground_state": {"method": "r²SCAN", "program": "dft", "energy_above_hull_meV_per_atom": 8}, "notes_on_the_results": {"notes": ["By their coarse meshes of k-points, the list's energies can be several meV off.", "This is the lowest state found from seven collinear starts. The list's distances and energies, per Mn, are from rougher runs with fewer k-points, on the structure relaxed from parallel spins. With the two compared states relaxed and with the full k-points, the best other state lies 4.9 meV per Mn higher. The list leaves out further states, from +16.0 up."]}}